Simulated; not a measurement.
{"material": "amorphous Ta₆₇Hf₁₈Si₁₅ oxide", "family": "amorphous high-κ oxides", "design": {"base": "Ta", "second": "Si", "second_percent": 15, "third": "Hf", "third_percent": 18, "fourth": null, "fourth_percent": 0, "nitrogen": 0}, "nominal_atomic_percent": {"Hf": 5.4, "O": 70.01, "Si": 4.5, "Ta": 20.09}, "method": "One cell of this glass, which learned potentials quenched from the melt and DFT then relaxed. One cell's values scatter about the glass's. Springs kept the hot anions from pairing. So fast a quench leaves more disorder than a real glass has, and the composition may really crystallise or unmix. VASP then calculated the cells in r²SCAN+rVV10 at one k-point, without spin. A cell counts as relaxed if no force is over 0.15 eV/Å. A learned potential proposes how the ions follow a strain or a field, and directions in which it slides are pinned. That can leave one cell's modulus a fifth too high. The moduli are Voigt's averages, an upper bound. Neighbours are counted within 1.32 times the cation's usual distance to its three nearest anions, and their means are over the cations. The mean bond length averages each kind of bond's median. The formation energy is from the elements' crystals and molecules, whose runs had their own cutoff and k-meshes, with no correction. The electrons' responses are plain r²SCAN's. The spectrum is of independent electrons on a finer mesh, with the empty bands raised by HSE06's shift. Tauc's line is fitted where α is 30,000 to 200,000 per cm, and no gap is given where it ends well below the cells' lowest transitions. The index is at 633 nm, from ε∞ in a finite field, with that spectrum's dispersion.", "check_against_measurements": {"summary": "Against measurements on dense films and bulk glasses of oxides and oxynitrides, this method's mean error, and its root-mean-square error in a change, were: density 1% low and 5% (45 cases); Young's modulus 18% low and 21% (29 cases); index 1% high and 3% (34 cases); dielectric constant κ 3% low and 37% (76 cases); Tauc gap 13% low and 23% (31 cases, and 1 with no value). Over amorphous materials of all sorts, they were 1% high and 2% for 50 bond lengths, and 1% high and 13% for 53 coordination numbers. No formation energy or thermal conductivity was compared.", "properties": {"density": {"bar": "met", "least_change_taken_as_resolved": "12%"}, "Young's modulus": {"bar": "missed, with an error in a change of 21% (23% among films), against a bar of 11% and 64% for predicting no change", "least_change_taken_as_resolved": "26%"}, "refractive index": {"bar": "missed, with an error in a change of 4.1% among films, against a bar of 3.5% and 19% for predicting no change", "least_change_taken_as_resolved": "7%"}, "dielectric constant κ": {"bar": "missed, with an error in a change of 37% (45% among films), against a bar of 15% and 90% for predicting no change", "least_change_taken_as_resolved": "57%"}, "Tauc gap": {"bar": "missed, with an error in a change of 23%, against a bar of 9% and 39% for predicting no change", "least_change_taken_as_resolved": "26%"}, "mean bond length": {"bar": "missed, with an error in a change of 2.7% among films, against a bar of 2% and 22% for predicting no change", "least_change_taken_as_resolved": "4%"}, "mean coordination number": {"bar": "missed, with an error in a change of 13% (15% among films), against a bar of 10% and 69% for predicting no change", "least_change_taken_as_resolved": "17%"}}}, "atoms_in_the_cell": {"Hf": 5, "O": 70, "Si": 5, "Ta": 20}, "density_g_per_cm3": 7.099, "youngs_modulus_gpa": 92.725, "mean_coordination": 5.267, "mean_bond_length_angstrom": 1.932, "formation_energy_ev_per_atom": -3.128, "static_dielectric_constant": 15.648, "refractive_index": 2.02, "tauc_gap_ev": 4.746, "bulk_modulus_gpa": 68.545, "shear_modulus_gpa": 36.376, "electronic_dielectric_constant": 3.934, "hse06_gap_between_levels_at_gamma_ev": 4.646, "failures": [], "structure_from_the_learned_potential": {"cubic_cell_side_angstrom": 11.059, "positions_angstrom": {"Hf": [[3.9, 6.936, 7.264], [8.072, 7.614, 1.367], [9.472, 6.467, 9.658], [2.719, 10.989, 0.466], [9.804, 4.914, 2.105]], "O": [[4.148, 10.697, 6.84], [5.612, 6.497, 8.494], [5.535, 1.905, 5.546], [8.371, 10.279, 5.843], [8.135, 5.418, 8.639], [5.227, 10.454, 4.211], [1.19, 9.691, 1.308], [5.374, 6.633, 3.033], [10.934, 0.795, 5.501], [6.006, 3.821, 7.359], [2.24, 9.555, 10.051], [8.076, 1.344, 9.812], [4.468, 8.692, 8.334], [3.483, 5.03, 7.089], [6.605, 10.099, 9.247], [3.054, 7.16, 1.659], [10.437, 7.951, 8.705], [6.03, 1.546, 2.865], [0.909, 5.36, 5.935], [2.826, 7.822, 5.815], [10.764, 5.011, 9.235], [6.223, 4.223, 4.073], [3.949, 10.03, 1.755], [7.706, 7.82, 4.872], [8.22, 6.279, 2.954], [3.171, 2.324, 6.612], [0.331, 6.22, 2.337], [10.606, 3.429, 1.084], [3.482, 4.258, 4.437], [7.605, 7.983, 7.648], [7.95, 5.203, 5.79], [2.014, 3.586, 0.27], [10.117, 10.888, 10.488], [3.379, 1.676, 3.907], [0.794, 7.484, 10.96], [4.23, 0.004, 10.0], [3.586, 1.65, 0.932], [10.009, 4.466, 4.071], [9.379, 6.185, 0.561], [8.171, 3.59, 2.085], [6.728, 8.972, 2.186], [5.173, 8.006, 10.853], [4.539, 3.984, 1.9], [2.158, 0.828, 8.517], [8.669, 1.744, 4.386], [7.893, 7.857, 10.337], [5.709, 2.578, 10.694], [9.659, 8.99, 1.592], [4.233, 5.258, 10.836], [1.354, 2.556, 2.661], [5.709, 1.369, 8.153], [8.876, 0.692, 1.719], [2.261, 10.804, 4.97], [1.293, 8.466, 3.647], [3.585, 2.93, 9.233], [0.072, 0.297, 3.017], [9.794, 6.756, 6.365], [1.364, 3.367, 7.951], [2.314, 6.866, 8.574], [1.045, 2.902, 5.146], [1.747, 9.352, 7.62], [0.963, 1.099, 0.593], [10.033, 3.596, 7.109], [10.708, 8.991, 5.834], [9.699, 0.394, 7.933], [6.327, 0.133, 0.682], [7.85, 2.046, 6.815], [5.655, 6.429, 5.923], [6.662, 6.195, 0.88], [10.484, 2.337, 9.441]], "Si": [[2.611, 2.307, 8.142], [9.614, 0.956, 9.441], [10.887, 3.595, 8.519], [0.965, 2.684, 1.094], [6.285, 2.275, 6.975]], "Ta": [[1.179, 8.132, 9.211], [10.07, 4.993, 5.804], [3.291, 10.279, 8.492], [10.499, 10.648, 1.319], [4.21, 0.523, 5.236], [1.211, 1.347, 4.126], [4.867, 6.537, 0.964], [1.31, 7.69, 1.81], [8.79, 8.389, 6.213], [1.457, 9.038, 5.405], [6.315, 8.309, 9.28], [6.689, 6.151, 4.21], [6.249, 0.931, 9.965], [2.344, 4.111, 5.93], [6.807, 5.485, 7.342], [5.656, 10.46, 2.253], [4.767, 3.204, 3.504], [7.937, 1.927, 2.725], [3.921, 3.321, 0.002], [9.196, 0.844, 6.139]]}}, "structure_relaxed_by_dft": {"cubic_cell_side_angstrom": 11.052, "positions_angstrom": {"Hf": [[3.895, 6.932, 7.28], [8.053, 7.598, 1.372], [9.473, 6.487, 9.661], [2.728, 11.007, 0.488], [9.787, 4.917, 2.105]], "O": [[4.136, 10.736, 6.851], [5.586, 6.482, 8.507], [5.552, 1.906, 5.576], [8.382, 10.254, 5.87], [8.131, 5.414, 8.66], [5.256, 10.451, 4.223], [1.215, 9.681, 1.306], [5.385, 6.629, 3.027], [10.94, 0.748, 5.482], [6.004, 3.824, 7.383], [2.219, 9.579, 10.045], [8.09, 1.332, 9.819], [4.476, 8.706, 8.33], [3.47, 5.034, 7.039], [6.587, 10.082, 9.322], [3.042, 7.108, 1.617], [10.396, 7.993, 8.673], [5.977, 1.584, 2.875], [0.882, 5.386, 5.902], [2.857, 7.84, 5.817], [10.756, 5.02, 9.237], [6.164, 4.217, 4.035], [3.944, 10.0, 1.749], [7.733, 7.79, 4.898], [8.2, 6.259, 2.953], [3.146, 2.334, 6.558], [0.324, 6.222, 2.341], [10.602, 3.44, 1.086], [3.42, 4.249, 4.361], [7.575, 7.958, 7.671], [7.917, 5.161, 5.765], [2.008, 3.551, 0.211], [10.127, 10.856, 10.476], [3.381, 1.669, 3.892], [0.746, 7.498, 10.935], [4.225, 0.029, 10.013], [3.611, 1.677, 0.993], [9.979, 4.456, 4.067], [9.377, 6.187, 0.568], [8.154, 3.589, 2.084], [6.733, 8.974, 2.186], [5.178, 7.956, 10.871], [4.517, 4.138, 1.835], [2.162, 0.845, 8.507], [8.635, 1.711, 4.37], [7.889, 7.838, 10.348], [5.714, 2.587, 10.701], [9.657, 8.968, 1.604], [4.239, 5.244, 10.726], [1.379, 2.569, 2.653], [5.732, 1.364, 8.176], [8.923, 0.72, 1.712], [2.282, 10.806, 4.961], [1.335, 8.457, 3.634], [3.617, 2.928, 9.176], [0.112, 0.281, 3.013], [9.74, 6.687, 6.462], [1.368, 3.385, 7.94], [2.298, 6.886, 8.564], [0.996, 2.917, 5.133], [1.735, 9.378, 7.606], [0.96, 1.096, 0.592], [10.029, 3.565, 7.124], [10.715, 8.912, 5.809], [9.726, 0.4, 7.929], [6.356, 0.197, 0.749], [7.869, 2.055, 6.823], [5.659, 6.441, 5.937], [6.668, 6.138, 0.861], [10.504, 2.336, 9.465]], "Si": [[2.612, 2.319, 8.102], [9.632, 0.952, 9.442], [10.891, 3.594, 8.535], [0.964, 2.685, 1.089], [6.303, 2.279, 6.998]], "Ta": [[1.151, 8.16, 9.191], [10.039, 4.956, 5.815], [3.29, 10.285, 8.496], [10.501, 10.626, 1.32], [4.232, 0.554, 5.24], [1.226, 1.352, 4.123], [4.866, 6.44, 0.975], [1.313, 7.681, 1.797], [8.806, 8.364, 6.255], [1.479, 9.038, 5.393], [6.295, 8.277, 9.301], [6.686, 6.142, 4.231], [6.261, 0.915, 9.989], [2.313, 4.131, 5.886], [6.812, 5.486, 7.358], [5.636, 10.45, 2.278], [4.721, 3.227, 3.401], [7.907, 1.921, 2.704], [3.927, 3.33, 11.004], [9.202, 0.836, 6.134]]}}, "run_times": ["melt and quench on the learned potential PET-MAD-S 1.6 (with VASP's single points, to correct its pressure), 6 runs (97 to 100 atoms): 6,033 to 11,627 s each on 4 vCPUs (AMD EPYC).", "r²SCAN+rVV10 relaxation in VASP, 6 runs (97 to 100 atoms): 352 to 1,054 s each on 16 vCPUs (AMD EPYC, Intel Xeon).", "r²SCAN response to a field in VASP, 4 runs (100 atoms): 1,323 to 2,831 s each on 16 vCPUs (AMD EPYC, Intel Xeon).", "r²SCAN response to a field in VASP (again, by damped steps, as the Born charges had missed their sum rule) (100 atoms): 3,923 s on 16 vCPUs (AMD EPYC).", "r²SCAN+rVV10 force constants in VASP, 4 runs (100 atoms): 520 to 1,128 s each on 16 vCPUs (AMD EPYC, Intel Xeon).", "r²SCAN+rVV10 elastic constants in VASP, 5 runs (97 to 100 atoms): 737 to 1,264 s each on 16 vCPUs (AMD EPYC, Intel Xeon).", "HSE06 levels in VASP, 4 runs (100 atoms): 171 to 410 s each on 16 vCPUs (AMD EPYC, Intel Xeon).", "r²SCAN optical spectrum in VASP, 4 runs (100 atoms): 590 to 968 s each on 16 vCPUs (AMD EPYC, Intel Xeon).", "r²SCAN+rVV10 elastic constants in VASP, with no result: 793 s on 16 vCPUs (AMD EPYC)."]}